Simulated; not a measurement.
{"formula": "ZrGa2Al", "space_group": "I-4m2", "property": "optical response and colour of a metal", "method": {"name": "r²SCAN", "program": "dft", "known_error": "In our tests on 21 metals, its reflectance near 633 nm missed the measured one by 4 percentage points in the median, but by 19 to 28 in copper, TiN and AuAl₂, and in an earlier test by 38 in VN."}, "notes": ["The spectrum is that of independent particles, without local fields or spin–orbit coupling. The free electrons' damping isn't calculated, but taken as 0.1 eV. The transitions between bands are smeared by 0.1 eV, and their lifetimes, which would smooth peaks and dips, are left out.", "A reflectance is a flat surface's at normal incidence, and the colour is that of its mirror reflection in daylight. They and ε are means over polarisations. The film is free-standing and has that mean ε, and the sunlight is AM1.5G. The sphere is far smaller than the wavelength, and a value for a range is a mean over photon energy.", "The lowest plasmon is taken as the first energy at which ε₁ rises through zero with an ε₂ under 2, or under 5 if that zero is sharp. The strongest peak of energy loss can lie far higher. Over 8 eV ε₁ often grazes zero, so the plasmon can be many eV wide, and another zero could have counted. Its energy hasn't been tested against measurement."], "caution": "The crystal's structure or ground state is in some doubt; see the notes after the results.", "values": {"unscreened_plasma_energy_of_free_electrons_eV": 5.07, "least_unscreened_plasma_energy_over_polarisations_eV": 4.72, "polarisation_of_plasmon_and_onset": "none, as they are those of the mean ε", "lowest_plasmon_eV": 15.77, "interband_onset_eV": null, "reflectance_percent": {"450 nm": 56, "550 nm": 51, "633 nm": 46, "650 nm": 46}, "permittivity_at_633_nm": {"ε1": 13, "ε2": 17}, "interband_ε2": {"0.5 eV": 17, "0.75 eV": 14, "1 eV": 14, "1.25 eV": 12, "1.5 eV": 18, "2 eV": 17, "3 eV": 29, "5 eV": 12}, "colour_CIELAB": {"L*": 76, "a*": -2, "b*": -6, "C*": 6}, "sunlight_absorbed_by_an_opaque_piece_percent": 47, "daylight_through_a_10_nm_film_percent": 19, "width_of_hyperbolic_range_eV": 0.0, "absorption_of_a_small_sphere_in_water_um2_per_um3": {"400 to 700 nm": 7.2, "700 to 1350 nm": 5.7}, "mean_interband_ε2_from_800_to_2500_nm": 14}, "structure": {"cell": {"a": 3.888, "c": 9.136}, "sites": [["Zr", "2a", 0, 0, 0], ["Ga", "2b", 0, 0, 0.5], ["Ga", "2c", 0, 0.5, 0.25], ["Al", "2d", 0, 0.5, 0.75]], "relaxed_in": "r²SCAN", "starting_structure": "a calculated one from the Alexandria database"}, "ground_state": {"method": "r²SCAN", "program": "dft", "energy_above_hull_meV_per_atom": 28, "magnetic_order": "none"}, "notes_on_the_results": {"notes": ["The free electrons' plasma energy is 5.07 eV (5.2 across c and 4.7 along c). The mean ε₁ first rises through zero at 1.06 eV, but with an ε₂ of 15 that is too damped to count as a plasmon. The lowest zero that is sharp, or has little loss, is the plasmon at 15.77 eV.", "Up to 8 eV, the mean ε₂ of the transitions between bands has a local peak of 31 at 2.8 eV. It is already over 1 at 0.3 eV, the lowest energy that is looked at, so no onset is given. A clear window, in which it stays under 1 just above the plasmon, is looked for only where the plasmon lies under 5 eV.", "At 633 nm, depending on the polarisation, it reflects 43% across c and 51% along c, a contrast of 8 points.", "Between 0.5 and 5 eV, a small sphere of it in water absorbs with its most prominent peak at 1.09 eV, where its cross-section for each volume is 7.2 μm² per μm³ and ε is −1.2 + 14i for the polarisation that absorbs most. By 5 eV that cross-section has risen further, to 40. The sphere's plasmon needs ε₁ near −3.5 and a small ε₂.", "From 2.90 eV to 3.46 eV, ε₁ is negative for one polarisation and positive for another, and that is the widest of several such stretches. But to count as hyperbolic it has to be larger in size than ε₂ in both, and no such range is 0.05 eV wide. Within that stretch it comes nearest at 3.10 eV, where ε is 4.9 + 28i across c and −4.3 + 25i along c.", "The remaining notes are on the crystal's structure and ground state.", "The crystal lies 28 meV per atom above another structure of this formula, one from our own calculations in space group I4/mmm."]}, "run_times": {"this_property": ["r²SCAN single point with independent-particle optics (4 atoms, 864 k-points, 27 empty bands, k·p interpolation between the k-points): 4.4 min on 4 vCPUs (AMD EPYC)."]}}